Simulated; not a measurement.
{"formula": "ZnSiAsP", "space_group": "Cc", "property": "doping limits", "method": {"name": "r²SCAN supercells of the charged native defects, at one k-point, corrected for their size, and set against HSE06's band edges", "program": "VASP 6.6.1, with our DFT code for the band edges and the permittivity, and pydefect 0.10.1 for the correction", "known_error": "Where two crystals' limits differed by 0.75 eV or more, the one with the lower value had reached the higher measured carrier density in 26 of 26 p-type pairs, mostly against three oxides, and 36 of 47 n-type ones, and in wide gaps the limits can be too hopeful by 0.7 eV or more."}, "notes": ["The limits are from vacancies of Zn, Si, As and P; interstitial Zn, Si, As and P; the antisites P on Zn, P on Si, As on Zn, As on Si, Zn on P, Zn on As, Si on Zn, Zn on Si, Si on P and Si on As. Net charges are in brackets, with any spin. With its electrons paired, each is taken at its usual charges, or, if it has none, at growing charges of both signs, up to one that is too great for it, and beyond 4 only as far as its ions' full charges lead. Unpaired electrons are tried where one of those states has a level for them. A listed state needn't be the defect's stable one anywhere in the gap, and at a high charge may include carriers that the host traps beside it. The supercell has 48 atoms, and its images lie 10.2 Å apart. There, at one mean-value k-point, away from Γ, VASP relaxed 122 defect structures with PBEsol, and then, with r²SCAN, each defect's best at each charge that it held. A relaxation stops, often at its first step in the second functional, once it is predicted to gain under 4 meV more in the first or 8 meV in the second, and that gain is counted. One that runs out of steps may have up to 50 meV left. The size correction (after Kumagai and Oba) uses a static permittivity of 11.8 to 12.0 by axis.", "A limit is the Fermi level at which the first of these native defects costs nothing, and says nothing of whether a dopant dissolves or is shallow.", "The remaining notes are on the crystal's structure and ground state.", "The gap in r²SCAN is typically 20 to 30% too narrow, by our tests."], "values": {"host_band_gap_eV": 1.81, "p_type_limit_above_valence_band_eV": -0.19, "n_type_limit_below_conduction_band_eV": 0.23, "growth_for_these_limits": "the best for each doping"}, "structure": {"cell": {"a": 7.771, "b": 7.766, "c": 6.576, "beta": 125.75}, "sites": [["Zn", "4a", 0, 0.1338, 0], ["Si", "4a", 0.0137, 0.3803, 0.4998], ["As", "4a", 0.1403, 0.1307, 0.7499], ["P", "4a", 0.1256, 0.3842, 0.2502]], "relaxed_in": "r²SCAN", "starting_structure": "a calculated one from the Open Quantum Materials Database"}, "ground_state": {"method": "r²SCAN", "program": "our DFT code", "energy_above_hull_meV_per_atom": 4, "magnetic_order": "none"}, "notes_on_the_results": {"notes": ["Aligned by the mean electrostatic potential, HSE06's valence-band top lies 0.27 eV below r²SCAN's, and its conduction-band bottom 0.11 eV above r²SCAN's, whose gap is 1.43 eV with the supercell's settings. The chemical potentials are bounded by the crystal's competing phases, calculated in our DFT code with r²SCAN at 0 K. Any lower form of its own formula is ignored. These energies put the crystal 4 meV per atom above its competing phases of other formulas, which is within the functional's error, so it is taken as level with them, which narrows the chemical potentials' range or fixes them.", "p-type limit: −0.19 eV, counted from the valence-band top into the gap, and so inside the band. Only with the Fermi level there would Si on Zn (2+) cost nothing. By HSE06's edges that is too near the edge to tell whether p-type doping is hindered. This is with chemical potentials, counted from the elements at 0 K, of −0.22 eV for Zn, −0.45 eV for Si, −0.23 eV for As and −0.48 eV for P, in equilibrium with solid ZnSiAs₂ from the Materials Project, solid ZnSiP₂ from the Materials Project, solid Zn₃As₂ from the Materials Project and solid ZnAs₂ from the Materials Project.", "In that growth, with the Fermi level at the valence-band top, the formation energies, in the order in which the donors would pin it, are 0.38 eV for Si on Zn (2+), 0.43 eV for As on Si (+), 0.45 eV for P on Si (+), 1.00 eV for interstitial Zn (2+), 1.70 eV for As on Zn (3+), 1.99 eV for P on Zn (3+), 2.31 eV for Zn on P (3+), 1.62 eV for As on Zn (2+, spin 1/2), 3.76 eV for interstitial Si (4+), 2.90 eV for Zn on As (3+), 1.98 eV for Zn on P (2+, spin 1/2), 2.10 eV for P on Zn (2+, spin 1/2), 2.15 eV for Zn on As (2+, spin 1/2), 3.36 eV for interstitial As (3+), 3.49 eV for interstitial Si (3+, spin 1/2), 3.50 eV for interstitial P (3+), 2.99 eV for interstitial Si (2+), 3.02 eV for interstitial As (2+, spin 1/2), 3.05 eV for interstitial P (2+, spin 1/2), 1.61 eV for Si on Zn (+, spin 1/2), 1.70 eV for Zn on As (+), 1.92 eV for Zn on P (+), 1.94 eV for the P vacancy (+), 1.98 eV for As on Zn (+), 2.23 eV for the As vacancy (+), 2.33 eV for interstitial Zn (+, spin 1/2), 2.60 eV for P on Zn (+), 3.11 eV for interstitial As (+), 3.12 eV for interstitial P (+) and 4.00 eV for interstitial Si (+, spin 1/2). Where a defect costs more at a greater charge, by these energies it never takes that charge with the Fermi level in the gap. Si on Zn (2+) has 2 P at 2.32 Å and 2 As at 2.40 Å, where Zn had 2 P at 2.36 Å and 2 As at 2.45 Å.", "n-type limit: 0.23 eV, counted from the conduction-band bottom into the gap. With the Fermi level there, Zn on Si (2−) costs nothing. By HSE06's edges that is too near the edge to tell whether n-type doping is hindered. This is with chemical potentials, counted from the elements at 0 K, of −0.78 eV for Zn, −0.16 eV for Si, −0.09 eV for As and −0.34 eV for P, in equilibrium with solid ZnSiAs₂ from the Materials Project, solid ZnSiP₂ from the Materials Project, solid SiAs (structure by analogy) and solid SiAs₂ from the Materials Project. The limit depends on how stable solid SiAs really is, for which only a predicted structure was used.", "In that growth, with the Fermi level at the conduction-band bottom, the formation energies, in the order in which the acceptors would pin it, are −0.46 eV for Zn on Si (2−), −0.31 eV for the Zn vacancy (2−), 1.31 eV for the Si vacancy (4−), 0.39 eV for Si on As (−), 0.45 eV for Si on P (−), 1.37 eV for the Si vacancy (3−, spin 1/2), 2.54 eV for the P vacancy (4−, spin 1/2), 1.98 eV for the P vacancy (3−), 3.35 eV for the As vacancy (4−, spin 1/2), 2.71 eV for the As vacancy (3−), 2.94 eV for Zn on As (3−), 3.04 eV for Zn on P (3−), 1.05 eV for the Zn vacancy (−, spin 1/2), 2.47 eV for Zn on As (2−, spin 1/2), 2.54 eV for the P vacancy (2−, spin 1/2), 2.55 eV for the As vacancy (2−, spin 1/2), 2.75 eV for Zn on P (2−, spin 1/2), 4.55 eV for interstitial P (3−), 4.83 eV for interstitial As (3−), 4.03 eV for interstitial P (2−, spin 1/2), 4.20 eV for interstitial As (2−, spin 1/2), 2.36 eV for the P vacancy (−), 2.40 eV for Zn on As (−), 2.46 eV for the As vacancy (−), 2.90 eV for Zn on P (−), 3.17 eV for interstitial P (−) and 3.45 eV for interstitial As (−). Where a defect costs more at a greater charge, by these energies it never takes that charge with the Fermi level in the gap. Zn on Si (2−) has 2 P at 2.32 Å and 2 As at 2.41 Å, where Si had 2 P at 2.26 Å and 2 As at 2.36 Å.", "The P vacancy (3+), the P vacancy (2+), the As vacancy (3+), the As vacancy (2+), Zn on P (5+), Zn on P (4+), Zn on As (5+) and Zn on As (4+) are left out, since each doesn't hold that charge here, and takes electrons from the valence band or from distant atoms. Whether a defect holds a charge was tested only in PBEsol or r²SCAN, so a state that is left out might be held with the Fermi level between r²SCAN's band edge and HSE06's. The p-type limit lies beyond r²SCAN's own band edge, so such a state could pin the Fermi level sooner. A hole or an electron in a wide orbital that is made of a band's own states is taken to move with that band's edge from r²SCAN to HSE06. The formation energies above include that change, which is 0.11 eV for interstitial Zn (+, spin 1/2), 0.54 eV for Zn on P (3+), 0.27 eV for Zn on P (2+, spin 1/2), 0.54 eV for Zn on As (3+), 0.27 eV for Zn on As (2+, spin 1/2) and 0.27 eV for the Zn vacancy (−, spin 1/2)."]}, "run_times": {"this_property": ["Our DFT code, r²SCAN single point (8 atoms, 60 k-points): 10 s on 4 vCPUs (AMD EPYC).", "Our DFT code, HSE06 single point with band energies (8 atoms, 100 k-points, bands at 3 k-points): 83 s on 16 vCPUs (AMD EPYC).", "Our DFT code, r²SCAN single point with band energies (8 atoms, 128 k-points, bands at 4 k-points): 17 s on 4 vCPUs (AMD EPYC).", "Our DFT code, r²SCAN DFPT Γ-point phonons, permittivity and Born charges with their ground state (8 atoms, 128 k-points, 432-point k-mesh for the density and further k-points of its own for the field's response): 75 s on 16 vCPUs (AMD EPYC).", "pydefect, finite-size charge corrections, 180 runs: 2 to 3 s each on 4 vCPUs, summing to 6.2 min.", "Its runs, timed or not, include those on the perfect crystal, and any on an element, but not those behind its hull of competing phases."]}}